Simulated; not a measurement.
{"formula": "Ge2OF4", "space_group": "Cc", "property": "Seebeck coefficient against doping and temperature", "of": {"carriers": "electrons"}, "method": {"name": "Boltzmann equation at a constant relaxation time, on r²SCAN's bands with spin–orbit coupling and without rVV10", "program": "The DFT code and BoltzTraP2 26.3.1", "known_error": "In our only tests with gaps over 1 eV in r²SCAN, on three oxides and TiCoSb, whose gaps reach 2.2 eV, it fell short of all 14 measured coefficients, typically by a third. Our checks add no k-points between the lines that a note describes, so a value can occasionally be off by several times what they show, above all where many bands cross near an edge, as in a supercell."}, "notes": ["Each mass is that of one parabolic band with as many electrons and the same conductivity or Seebeck coefficient.", "The values without an axis are for grains of all orientations side by side. In so low a symmetry the axes are the conductivity's principal ones, which are found anew at each doping and temperature.", "While one sign of carrier conducts, the coefficient depends on how the relaxation time changes with energy, and not on its length. The second set of values has scattering in proportion to the density of states, which in doped crystals missed measurements by more, nearly always falling short, and sometimes had the wrong sign.", "The highest power factor is sought among the dopings of 10¹⁷ to 10²¹ per cm³ that give the coefficient the carriers' own sign, and leave the Fermi level within 0.5 eV of the gap.", "Doping only moves the Fermi level in the static crystal's bands, which is crude at 10²¹ per cm³. Phonon drag and polarons are left out, and whether the crystal can be so doped or so heated isn't calculated.", "The remaining notes are on the crystal's structure and ground state.", "The gap of a halide in r²SCAN+rVV10 is typically 25 to 35% too narrow, by our tests."], "caution": "The crystal's structure or ground state is in some doubt; see the notes after the results.", "values": {"net_doping_per_cm3": [1e+18, 1e+19, 1e+20, 1e+21], "seebeck_coefficient_microvolt_per_K": {"300 K": [-589, -391, -201, -50], "600 K": [-667, -469, -273, -92], "900 K": [-708, -509, -312, -122]}, "seebeck_coefficient_with_scattering_by_density_of_states_microvolt_per_K": {"300 K": [-548, -350, -165, -41], "600 K": [-636, -438, -244, -75], "900 K": [-680, -481, -285, -98]}, "seebeck_coefficient_by_axis_microvolt_per_K": {"best conducting": {"300 K": [-585, -388, -197, -47], "600 K": [-663, -465, -268, -87], "900 K": [-702, -504, -306, -115]}, "second": {"300 K": [-576, -378, -186, -55], "600 K": [-686, -488, -290, -98], "900 K": [-721, -522, -324, -127]}, "third": {"300 K": [-614, -416, -224, -50], "600 K": [-655, -457, -262, -94], "900 K": [-704, -506, -309, -130]}}, "conductivity_over_relaxation_time_1e18_per_ohm_m_s": {"300 K": [0.015, 0.15, 1.5, 13], "600 K": [0.014, 0.14, 1.4, 13], "900 K": [0.013, 0.13, 1.3, 12]}, "conductivity_over_relaxation_time_by_axis_1e18_per_ohm_m_s": {"best conducting": {"300 K": [0.025, 0.25, 2.4, 21], "600 K": [0.023, 0.23, 2.2, 20], "900 K": [0.021, 0.21, 2.1, 18]}, "second": {"300 K": [0.011, 0.11, 1.0, 12], "600 K": [0.011, 0.11, 1.1, 12], "900 K": [0.011, 0.11, 1.1, 11]}, "third": {"300 K": [0.0095, 0.096, 1.0, 7.6], "600 K": [0.0091, 0.091, 0.89, 7.5], "900 K": [0.0083, 0.083, 0.81, 7.4]}}, "fermi_level_above_the_conduction_band_bottom_eV": {"300 K": [-0.11, -0.05, 0.02, 0.17], "600 K": [-0.28, -0.16, -0.03, 0.16], "900 K": [-0.47, -0.29, -0.1, 0.14]}, "conductivity_mass_in_electron_masses": {"300 K": [1.9, 1.9, 1.9, 2.1], "600 K": [2.0, 2.0, 2.0, 2.2], "900 K": [2.1, 2.1, 2.1, 2.3]}, "seebeck_mass_in_electron_masses": {"300 K": [2.1, 2.1, 2.1, 1.7], "600 K": [1.9, 1.9, 1.9, 1.6], "900 K": [1.8, 1.7, 1.7, 1.5]}, "highest_power_factor_over_relaxation_time_1e10_W_per_m_K2_s": {"300 K": 6.5, "600 K": 14, "900 K": 20}, "doping_at_that_power_factor_per_cm3": {"300 K": 2e+20, "600 K": 4e+20, "900 K": 5e+20}, "seebeck_coefficient_at_that_power_factor_microvolt_per_K": {"300 K": -146, "600 K": -163, "900 K": -170}, "gap_of_these_bands_eV": 4.34}, "structure": {"cell": {"a": 5.458, "b": 18.703, "c": 5.25, "beta": 121.46}, "sites": [["Ge", "4a", 0, 0.0539, 0], ["Ge", "4a", 0.0361, 0.335, 0.6985], ["O", "4a", 0.249, 0.1264, 0.1844], ["F", "4a", 0.0463, 0.3283, 0.3803], ["F", "4a", 0.1176, 0.253, 0.8659], ["F", "4a", 0.2304, 0.0105, 0.8584], ["F", "4a", 0.3431, 0.3844, 0.9287]], "relaxed_in": "r²SCAN+rVV10", "starting_structure": "a calculated one from the Alexandria database"}, "ground_state": {"method": "r²SCAN+rVV10", "program": "dft", "energy_above_hull_meV_per_atom": 121, "magnetic_order": "none"}, "notes_on_the_results": {"notes": ["The bands have a gap of 4.34 eV, against a gap of 4.34 eV without spin–orbit coupling.", "Within 0.3 eV of their bottom, the conduction bands have minima at the zone-boundary point k = (0, 1, 0) (one valley). Here k is in the reciprocal axes of the conventional cell. Valleys with a barrier of under 15 meV between them count as one. Where two bands cross, the interpolation can make the crossing look like a valley.", "The sums count the calculated bands' states within 1.2 eV of the band edges, with BoltzTraP2's limit on the Fermi function's argument (fd._FD_XMAX) set to 60. For the second set, our script finds the mean squared velocity at each energy in bins of 0.005 meV, on up to eight randomly shifted k-meshes.", "BoltzTraP2 interpolated the bands from 560 k-points that symmetry leaves distinct, and misses further points near the edges by about 1 meV. The crystal's lattice planes lie up to 9.4 Å apart, so each k-point near a band edge was put on a line of 12 across the zone, at right angles to those planes. As a check, the sums were repeated with lines of half as many, and with a Fourier series that is smoother from one line to the next, each time with other random shifts. That changes the given tables of Seebeck coefficients and conductivities by 3% or less, with a coefficient's size taken as at least 86 μV/K and at most 500.", "The remaining notes are on the crystal's structure and ground state.", "The crystal's relaxation moved far from the starting structure."]}, "run_times": {"this_property": ["r²SCAN single point (14 atoms, 48 k-points): 12 s on 4 vCPUs (AMD EPYC).", "r²SCAN single point (14 atoms, 189 k-points): 11 s on 16 vCPUs (AMD EPYC).", "r²SCAN single point with band energies (14 atoms, 48 k-points, bands at 86 k-points): 13 s on 16 vCPUs (AMD EPYC).", "r²SCAN single point with band energies (14 atoms, 48 k-points, bands at 15 k-points): 17 s on 4 vCPUs (AMD EPYC).", "r²SCAN+SOC single point with band energies, 2 runs (14 atoms, 48 k-points): 26 s (bands at 64 k-points) and 1.7 min (bands at 180 k-points) on 16 vCPUs (Intel Xeon).", "r²SCAN+SOC single point with band energies, 2 runs (14 atoms, 48 k-points, bands at 181 k-points): 1.9 to 2.2 min each on 16 vCPUs (Intel Xeon).", "BoltzTraP2, band interpolation and Boltzmann transport, 3 runs (14 atoms, 10 bands): from 20 s (292 irreducible k-points) to 26 s (560 irreducible k-points) on 4 vCPUs (AMD EPYC), summing to 71 s.", "BoltzTraP2, band interpolation and search for valleys (14 atoms, 10 bands, 204 irreducible k-points): 4 s on 4 vCPUs (Intel Xeon).", "Together these used 1.9 vCPU-hours."]}}